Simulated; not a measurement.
{"formula": "VS2", "space_group": "P6_3/mmc", "property": "band gap", "method": {"name": "HSE06, without phonons or spin–orbit coupling", "program": "dft", "known_error": "In our tests on 44 magnetic insulators of 3d metals, HSE06 missed the measured gap, mostly an edge of absorption, by 0.7 eV on average, and was usually too wide."}, "notes": ["HSE06 can open a false gap in a magnetic chalcogenide, pnictide or intermetallic compound of V, Cr, Fe, Co or Ni that is really a metal, or make a real gap far too wide: in one of our tests three times the measured one.", "The remaining notes are on the crystal's structure and ground state.", "r²SCAN+rVV10 can choose the wrong magnetic order, or give one to a crystal that really has none."], "caution": "The crystal's structure or ground state is in some doubt; see the notes after the results.", "values": {"band_gap_eV": 0.58, "gap_type": "direct", "valence_top_at": "A", "conduction_bottom_at": "A", "least_direct_gap_eV": 0.58}, "structure": {"cell": {"a": 3.247, "c": 12.808}, "sites": [["V", "2a", 0, 0, 0], ["S", "4f", "1/3", "2/3", 0.1113]], "relaxed_in": "r²SCAN+rVV10", "starting_structure": "a calculated one from the Alexandria database"}, "ground_state": {"method": "r²SCAN+rVV10", "program": "dft", "energy_above_hull_meV_per_atom": 56, "band_gap_eV": 0.11, "magnetic_order": "antiferromagnetic"}, "notes_on_the_results": {"notes": ["The remaining notes are on the crystal's structure and ground state.", "Another structure of this formula, one from the Materials Project in space group P6_3/mmc too but with its atoms arranged differently, lies 42 meV per atom below the crystal.", "Calculated moments can open a gap as narrow as this crystal's in one that is really a metal, as r²SCAN's do in TaSe₂, though a real gap may also be wider."]}, "run_times": {"this_property": ["HSE06 single point with band energies, 3 runs (6 atoms, 98 k-points, spin-polarised): from 23 s (bands at 3 k-points) to 39 s (bands at 7 k-points) on 16 vCPUs (Intel Xeon), summing to 94 s.", "PBEsol+U single point, 2 runs (6 atoms, 50 k-points, spin-polarised): 3 to 25 s each on 4 vCPUs (AMD EPYC).", "PBEsol+U search for the lowest filling of the orbitals (6 atoms, 50 k-points, spin-polarised, light settings): 84 s on 4 vCPUs (AMD EPYC).", "PBEsol+U single point, 2 runs (6 atoms, 50 k-points, spin-polarised): 5 s each on 4 vCPUs (AMD EPYC).", "Together these used 33 vCPU-minutes."]}}